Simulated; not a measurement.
{"formula": "NbMnSi", "space_group": "P-62m", "property": "magnetic moments under pressure", "method": {"name": "r²SCAN, from cells of slightly less and more volume with the shape and atoms relaxed, at 0 K", "program": "dft", "known_error": "In our tests of r²SCAN on three strongly magnetic metals, the net moment's fall with pressure was within 12% of the measured one in two of them, but three times too small in YFe₂, and in 29 crystals whose d ln m/d ln V was 1 or more, another meta-GGA found no magnetic order in half, and typically differed by a factor of two in the rest."}, "notes": ["r²SCAN can give V, Cr or Mn moments that are too large, or that the real metal lacks, and may then make it far too soft. In one test, on ten metals in which a third or more of the atoms were of those elements and had at least 1 μB, three bulk moduli were 24 to 43% below the measured ones, and the rest within 18%.", "The remaining notes are on the crystal's structure and ground state.", "A real form can lie above another if it is made at high pressure or temperature. DFT can also misrank two forms, as r²SCAN puts rutile above anatase, and hcp Co above bcc.", "r²SCAN can give a metal moments that are too large, or that the real one lacks, and can choose the wrong order."], "caution": "The crystal's structure or ground state is in some doubt; see the notes after the results.", "structure": {"cell": {"a": 6.495, "c": 3.537}, "sites": [["Nb", "3f", 0.4112, 0, 0], ["Mn", "3g", 0.7503, 0, 0.5], ["Si", "1a", 0, 0, 0], ["Si", "2d", "1/3", "2/3", 0.5]], "relaxed_in": "r²SCAN", "starting_structure": "a measured one from the Crystallography Open Database"}, "values": {"log_moment_slope_with_log_volume": 1.76, "hydrostatic_bulk_modulus_GPa": 157}, "ground_state": {"method": "r²SCAN", "program": "dft", "energy_above_hull_meV_per_atom": 11, "magnetic_order": "antiferromagnetic"}, "notes_on_the_results": {"notes": ["With 2% less and more volume (steps of 0.02 in ln V), and the shape and atoms relaxed, in the same magnetic order, the pressure changes by +3.28 and −3.02 GPa, which is a bulk modulus of 157 GPa. Each 1% of volume changes a by 0.32% and c by 0.37%.", "The integral of the spin density's size, which is 1.14 μB per atom, changes by −3.62% when squeezed and by +3.41% when stretched, so d ln m/d ln V is 1.76.", "The remaining notes are on the crystal's structure and ground state.", "The crystal lies 11 meV per atom above another structure of this formula, one built by analogy with a form of NbFeSi, in space group Pnma.", "In its magnetic order, a distortion shifts atoms by up to 0.02 Å, which is averaged out in the structure that is given."]}, "run_times": {"this_property": ["r²SCAN relaxation in a fixed cell, 6 runs (18 atoms, 360 k-points, spin-polarised): from 45 s (2 steps) to 88 s (5 steps) on 16 vCPUs (AMD EPYC), summing to 6.5 min."]}}